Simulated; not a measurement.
{"formula": "Rb3Nb2AsSe11", "space_group": "Cc", "property": "each d shell's own U and V, and the gap and moments with them", "method": {"name": "linear response for U and V in r²SCAN, starting from the crystal as relaxed in r²SCAN+rVV10", "program": "dft", "settings": {"element": "Nb"}, "run_in": "r²SCAN+U+V", "as_run": ["The DFT code calculated U and V by linear response in r²SCAN, without spin and with no atom moved, and repeated that until they were self-consistent."], "by_quantity": ["band gap: r²SCAN with its own U and V"], "in_general": "U, the repulsion within a d shell, and V, that with the ligands' p shells, come from their occupations' response to shifted levels, self-consistently in r²SCAN, on the ground state's structure and magnetic order. A U belongs to its functional and orbitals, here the 2+ ions'. Gaps missed measured ones by 0.4 eV on average in chlorides, bromides and chalcogenides, and 1 in oxides. MnF₂'s is over 3 eV too narrow. The DFT code calculates the states, their responses and each U and V. Our own scripts take means, gaps and orbitals' shares from its outputs, and the middle of any V that it gives only as a range.", "caveats": ["U and V are calculated, but the orbitals on which they act were chosen here partly for giving gaps nearer to some measured ones, perhaps including this crystal's."]}, "notes": ["The DFT code calculated U and V by linear response in r²SCAN, without spin and with no atom moved, and repeated that until they were self-consistent."], "structure": {"cell": {"a": 15.099, "b": 13.216, "c": 10.045, "beta": 99.97}, "sites": [["Rb", "4a", 0, 0.0676, 0], ["Rb", "4a", 0.1114, 0.4211, 0.7562], ["Rb", "4a", 0.2482, 0.0783, 0.6703], ["Nb", "4a", 0.1993, 0.2283, 0.2735], ["Nb", "4a", 0.3822, 0.2957, 0.0871], ["As", "4a", 0.4641, 0.1577, 0.8219], ["Se", "4a", 0.0334, 0.168, 0.6738], ["Se", "4a", 0.0882, 0.3101, 0.0775], ["Se", "4a", 0.1176, 0.343, 0.4311], ["Se", "4a", 0.1298, 0.0792, 0.3315], ["Se", "4a", 0.2028, 0.2056, 0.0145], ["Se", "4a", 0.296, 0.4635, 0.0263], ["Se", "4a", 0.3052, 0.4059, 0.2493], ["Se", "4a", 0.3307, 0.2514, 0.4792], ["Se", "4a", 0.3679, 0.1613, 0.2927], ["Se", "4a", 0.3948, 0.3198, 0.8294], ["Se", "4a", 0.3943, 0.1, 0.0102]], "relaxed_in": "r²SCAN+rVV10", "starting_structure": "a measured one from the Crystallography Open Database"}, "values": {"mean_U_by_linear_response_in_r²SCAN_in_eV": 3.49, "mean_V_to_the_ligands_by_linear_response_in_r²SCAN_in_eV": 0.4, "band_gap_by_r²SCAN+U+V_in_eV": 1.55, "band_gap_by_r²SCAN+U_with_its_own_U_and_no_V_in_eV": 1.47, "largest_moment_of_an_atom_by_r²SCAN+U+V_in_μB": 0}, "notes_on_the_results": {"notes": ["U: Nb1 3.47 and Nb2 3.52 eV. V: Nb–Se 0.57 to 0.61 eV at 2.35 Å and 0.28 eV at 2.93 Å, with 0.26 to 0.51 eV at lengths between.", "Raising the d levels of one Nb atom drives electrons out of its shell at 0.754 per eV with the potential held, and at 0.211 once the other electrons have responded, on average over the Nb atoms. U is roughly the difference of those two rates' reciprocals.", "Occupations of the natural d orbitals, out of 1: Nb1, 3.44 electrons, 0.42, 0.39, 0.37, 0.28, 0.26 of each spin; Nb2, 3.41 electrons, 0.43, 0.40, 0.34, 0.29, 0.26 of each spin.", "Band gap: U and V give 1.55 eV, the same U alone gives 1.47 eV, and plain r²SCAN gives 1.44 eV.", "Within 0.3 eV of the k-mesh's band edges, the valence band is 90% Se p and 3% Nb d, and the conduction band 57% Se p, 16% As p and 13% Nb d. Here d is counted on the 2+ ions' orbitals."]}, "run_times": {"this_calculation": ["r²SCAN+U+V self-consistent Hubbard parameters by DFPT with ground states and bands (34 atoms, 2 k-points, 2-point q-mesh): 46 min on 60 vCPUs (AMD EPYC)."]}}